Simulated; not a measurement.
{"formula": "Ag3VO4", "space_group": "I-42m", "property": "phonon spectrum", "method": {"name": "harmonic phonons by finite displacements in r²SCAN", "program": "Our DFT code for the forces and phonopy 4.13 for the interpolation, with our own scripts for the force constants and sums", "known_error": "In our tests of r²SCAN, 11 of 136 crystals with a measured structure had an imaginary mode, and in 7 crystals whose lowest mode was at 20i to 73i cm⁻¹, VASP's lay within 9 cm⁻¹ of it."}, "notes": ["The force constants are from frozen waves at 4 distinct wavevectors, on a superlattice that is at least 9 Å across.", "The LO–TO splitting is from Born charges and ε∞ found by perturbation theory in our DFT code with r²SCAN.", "The optical frequencies at Γ are without the shift of the longitudinal modes.", "The zone's boundary is listed only where a wave doubles the cell.", "The dispersion's lines are in the reciprocal axes of the conventional cell, and run from Γ up to the wave that doubles the primitive cell. A point with * is interpolated, which is least sure for the lowest branches, and can make a real mode imaginary. At ζ = 0 the longitudinal modes have their shift for that direction. On a superlattice under 10 Å across, a low mode with * can be off by half or more, as one was in our test of HfVGe. A mode with * that lies below the lowest calculated one may be the interpolation's own error.", "A negative frequency is an imaginary one.", "Wavevectors q are in the reciprocal axes of the conventional cell.", "The remaining notes are on the crystal's structure and ground state.", "A real form can lie above another if it is made at high pressure or temperature. DFT can also misrank two forms, as r²SCAN puts rutile above anatase, and hcp Co above bcc.", "r²SCAN puts Cu's and Ag's filled d levels too high, so such a compound's gap is typically 0.8 to 1.5 eV too narrow, and can close."], "caution": "Some of these results are doubtful; see the notes after them.", "structure": {"cell": {"a": 4.975, "c": 9.804}, "sites": [["Ag", "2a", 0, 0, 0], ["Ag", "4d", 0, 0.5, 0.25], ["V", "2b", 0, 0, 0.5], ["O", "8i", 0.2003, 0.2003, 0.3988]], "relaxed_in": "r²SCAN", "starting_structure": "a measured one from the Crystallography Open Database"}, "values": {"has_imaginary_modes": true, "most_imaginary_frequency_cm-1": -37, "most_imaginary_at": "q = (1/2, 0, 1/2)", "highest_frequency_cm-1": 830, "optical_frequencies_at_gamma_cm-1": [-35, -32, -32, 58, 58, 71, 147, 147, 166, 246, 246, 286, 324, 347, 347, 368, 368, 738, 738, 742, 795], "highest_longitudinal_frequency_at_gamma_cm-1": 825, "frequencies_at_zone_boundary_cm-1": {"q = (1/2, 0, 1/2)": [-37, -27, -19, -1, 48, 57, 77, 86, 108, 131, 169, 189, 194, 241, 269, 345, 347, 355, 356, 375, 750, 752, 790, 812], "q = (1/2, 1/2, 0)": [-33, -13, 8, 13, 25, 36, 42, 82, 84, 178, 188, 196, 202, 225, 254, 319, 334, 364, 375, 388, 766, 771, 780, 789], "q = (0, 0, 1)": [-29, -29, -26, -10, -10, 20, 66, 66, 110, 173, 174, 174, 230, 230, 266, 324, 345, 345, 365, 381, 742, 742, 790, 830]}, "dispersion_cm-1": {"(ζ, 0, 0)": {"ζ = 0": [-35, -32, -32, 0, 0, 0, 58, 61, 71, 147, 166, 179, 246, 246, 286, 324, 347, 353, 368, 368, 738, 742, 795, 824], "ζ = 1/4*": [-40, -29, -21, 24, 46, 52, 62, 66, 75, 142, 166, 183, 217, 254, 266, 339, 352, 361, 361, 364, 738, 748, 793, 822], "ζ = 1/2*": [-40, -33, -23, 38, 53, 62, 64, 89, 103, 127, 173, 188, 193, 248, 261, 347, 349, 353, 361, 369, 740, 770, 789, 806], "ζ = 3/4*": [-34, -30, -8, 12, 38, 43, 70, 78, 105, 158, 172, 182, 212, 244, 255, 339, 347, 355, 357, 373, 741, 768, 789, 807], "ζ = 1": [-29, -29, -26, -10, -10, 20, 66, 66, 110, 173, 174, 174, 230, 230, 266, 324, 345, 345, 365, 381, 742, 742, 790, 830]}, "(ζ, ζ, 0)": {"ζ = 0": [-35, -32, -32, 0, 0, 0, 58, 61, 71, 147, 166, 179, 246, 246, 286, 324, 347, 353, 368, 368, 738, 742, 795, 824], "ζ = 1/12*": [-37, -31, -22, 4, 12, 38, 58, 63, 68, 151, 165, 177, 241, 244, 280, 329, 351, 354, 367, 367, 740, 742, 794, 823], "ζ = 1/8*": [-36, -30, -10, 4, 19, 53, 57, 65, 68, 155, 164, 173, 238, 242, 273, 334, 354, 355, 365, 366, 742, 743, 794, 821], "ζ = 1/4*": [-34, -24, -3, 14, 43, 52, 56, 76, 93, 157, 170, 171, 232, 233, 247, 349, 351, 354, 363, 374, 745, 754, 791, 812], "ζ = 3/8*": [-35, -18, -13, 15, 43, 48, 48, 81, 85, 174, 178, 185, 218, 228, 242, 332, 339, 361, 371, 384, 755, 766, 788, 796], "ζ = 1/2": [-33, -13, 8, 13, 25, 36, 42, 82, 84, 178, 188, 196, 202, 225, 254, 319, 334, 364, 375, 388, 766, 771, 780, 789]}, "(0, 0, ζ)": {"ζ = 0": [-32, -32, -27, 0, 0, 0, 58, 58, 71, 147, 147, 191, 246, 246, 286, 327, 347, 347, 368, 368, 738, 738, 795, 825], "ζ = 1/4*": [-31, -31, -25, -15, -15, 38, 61, 61, 66, 151, 151, 189, 244, 244, 282, 327, 347, 347, 368, 370, 738, 738, 794, 826], "ζ = 1/2*": [-28, -28, -25, -21, -21, 52, 64, 64, 73, 160, 160, 184, 239, 239, 275, 326, 346, 346, 367, 375, 740, 740, 792, 828], "ζ = 3/4*": [-29, -29, -26, -16, -16, 33, 66, 66, 99, 169, 169, 177, 233, 233, 269, 325, 345, 345, 365, 380, 741, 741, 791, 829], "ζ = 1": [-29, -29, -26, -10, -10, 20, 66, 66, 110, 173, 174, 174, 230, 230, 266, 324, 345, 345, 365, 381, 742, 742, 790, 830]}}, "density_of_states": {"bin_width_cm-1": 50, "percent_of_modes": [10, 13, 2, 12, 9, 3, 8, 13, 0, 0, 0, 0, 0, 0, 3, 11, 3], "percent_imaginary": 13.0}, "mean_frequency_cm-1": null, "zero_point_energy_meV_per_atom": null, "vibrational_entropy_J_per_K_mol_atoms": null, "isochoric_heat_capacity_J_per_K_mol_atoms": null}, "measured": ["Measured on Ag3VO4 (C2/c): highest zone-centre phonon 822 cm⁻¹ (powder, 295 K, Raman spectroscopy)."], "ground_state": {"method": "r²SCAN", "program": "our DFT code", "energy_above_hull_meV_per_atom": 37, "magnetic_order": "none"}, "notes_on_the_results": {"notes": ["There are imaginary modes at 4 of the 4 wavevectors that were calculated. The lowest calculated mode is 37i cm⁻¹ at q = (1/2, 0, 1/2). It has 96% of its kinetic energy on Ag, and moves the atoms mostly along c. Ag moves furthest. So the crystal would distort at 0 K, unless zero-point motion prevents it. Heat can make such a structure stable, which harmonic phonons can't show.", "The sums over the modes don't count as values, since they need every mode to be real. With every imaginary mode, which is 13.0% of all, taken as a real one of the same size, the sums over the zone give a mean frequency of 272 cm⁻¹, a zero-point energy of 50.5 meV per atom, and at 298 K an entropy of 35.4 and a heat capacity of 20.6 J/(K·mol of atoms). The lowest gap in the spectrum runs from 110 to 127 cm⁻¹.", "The remaining notes are on the crystal's structure and ground state.", "The crystal lies 37 meV per atom above another structure of this formula, a measured one (COD 4001677) in space group C2/c."]}, "run_times": {"this_property": ["Our DFT code, r²SCAN single point (8 atoms, 576 k-points): 21 s on 4 vCPUs (AMD EPYC).", "Our DFT code, r²SCAN single point, 34 runs: from 18 s (8 atoms, 576 k-points) to 45 s (16 atoms, 288 k-points) on 16 vCPUs (AMD EPYC), summing to 18 min.", "Our DFT code, r²SCAN DFPT permittivity and Born charges with their ground state (8 atoms, 200 k-points, further k-points of its own for the field's response): 23 s on 16 vCPUs (AMD EPYC).", "phonopy, phonon spectrum and thermal properties from given force constants (8 atoms): 3 s on 4 vCPUs (AMD EPYC).", "phonopy, phonon density of states from given force constants (8 atoms): 2 s on 4 vCPUs (AMD EPYC).", "phonopy, phonon dispersion from given force constants (8 atoms): 2 s on 4 vCPUs (AMD EPYC).", "Together these used 4.9 vCPU-hours."]}}